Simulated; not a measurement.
{"formula": "CrTa2SeS5", "space_group": "Cm", "property": "magnetic moments under pressure", "method": {"name": "r²SCAN+rVV10, from cells of slightly less and more volume with the shape and atoms relaxed, at 0 K", "program": "dft", "known_error": "In our tests of r²SCAN on three strongly magnetic metals, the net moment's fall with pressure was within 12% of the measured one in two of them, but three times too small in YFe₂, and in 29 crystals whose d ln m/d ln V was 1 or more, another meta-GGA found no magnetic order in half, and typically differed by a factor of two in the rest."}, "notes": ["Its molecules, chains or layers are only weakly bound to one another, so the modulus, and any slope per GPa, is rough.", "The values leave out spin–orbit coupling.", "The remaining notes are on the crystal's structure and ground state.", "Without a U, r²SCAN+rVV10 can turn an insulating sulfide or selenide with moments into a metal, as r²SCAN did GaV₄S₈ in our tests, though most such metals had no gap in HSE06 either.", "r²SCAN+rVV10 can give a metal moments that are too large, or that the real one lacks, and can choose the wrong order."], "caution": "The crystal's structure or ground state is in some doubt; see the notes after the results.", "values": {"log_moment_slope_with_log_volume": 0.58, "hydrostatic_bulk_modulus_GPa": 34.5}, "structure": {"cell": {"a": 5.733, "b": 9.892, "c": 6.466, "beta": 106.59}, "sites": [["Cr", "2a", 0, 0, 0], ["Ta", "4b", 0.0068, 0.3314, -0.0002], ["Se", "2a", 0.2432, 0, 0.7288], ["S", "2a", 0.4066, 0, 0.2376], ["S", "4b", 0.2625, 0.3369, 0.7543], ["S", "4b", 0.4198, 0.3364, 0.2457]], "relaxed_in": "r²SCAN+rVV10", "starting_structure": "a calculated one, made by putting other elements into a structure from the Materials Project or the Crystallography Open Database and relaxing it with the learned potential PET-OMat"}, "ground_state": {"method": "r²SCAN+rVV10", "program": "dft", "energy_above_hull_meV_per_atom": 72, "magnetic_order": "ferromagnetic", "kind_of_order_is_decided_in_this_method": false}, "notes_on_the_results": {"notes": ["With 2% less and more volume (steps of 0.02 in ln V), and the shape and atoms relaxed, in the same magnetic order, the pressure changes by +0.78 and −0.60 GPa, which is a bulk modulus of 34.5 GPa. Each 1% of volume changes a by 0.11%, b by 0.13% and c by 0.70%, and the angles too.", "The integral of the spin density's size, which is 0.35 μB per atom, changes by −1.17% when squeezed and by +1.15% when stretched, so d ln m/d ln V is 0.58. The net moment doesn't change.", "The remaining notes are on the crystal's structure and ground state.", "The magnetic order is undecided, since the lowest states are too close to rank with confidence."]}, "run_times": {"this_property": ["r²SCAN+rVV10 relaxation in a fixed cell, 7 runs (9 atoms, 567 k-points, spin-polarised): from 40 s (2 steps) to 2.2 min (6 steps) on 16 vCPUs, summing to 9.1 min."]}}